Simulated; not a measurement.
{"material": "amorphous B₆₉Si₂₂Ge₉ oxide", "family": "silicate glasses and oxynitrides", "design": {"base": "B", "second": "Si", "second_percent": 22, "third": "Ge", "third_percent": 9, "fourth": null, "fourth_percent": 0, "nitrogen": 0}, "nominal_atomic_percent": {"B": 25.99, "Ge": 3.39, "O": 62.34, "Si": 8.29}, "method": "One cell of this glass, which learned potentials quenched from the melt and DFT then relaxed. One cell's values scatter about the glass's. Springs kept the hot anions from pairing. So fast a quench leaves more disorder than a real glass has, and the composition may really crystallise or unmix. VASP then calculated the cells in r²SCAN+rVV10 at one k-point, without spin. A cell counts as relaxed if no force is over 0.15 eV/Å. A learned potential proposes how the ions follow a strain or a field, and directions in which it slides are pinned. That can leave one cell's modulus a fifth too high. The moduli are Voigt's averages, an upper bound. Neighbours are counted within 1.32 times the cation's usual distance to its three nearest anions, and their means are over the cations. The mean bond length averages each kind of bond's median. The formation energy is from the elements' crystals and molecules, whose runs had their own cutoff and k-meshes, with no correction. The electrons' responses are plain r²SCAN's. The spectrum is of independent electrons on a finer mesh, with the empty bands raised by HSE06's shift. Tauc's line is fitted where α is 30,000 to 200,000 per cm, and no gap is given where it ends well below the cells' lowest transitions. The index is at 633 nm, from ε∞ in a finite field, with that spectrum's dispersion.", "check_against_measurements": {"summary": "Against measurements on dense films and bulk glasses of oxides and oxynitrides, this method's mean error, and its root-mean-square error in a change, were: density 1% low and 5% (45 cases); Young's modulus 18% low and 21% (29 cases); index 1% high and 3% (34 cases); dielectric constant κ 3% low and 37% (76 cases); Tauc gap 13% low and 23% (31 cases, and 1 with no value). Over amorphous materials of all sorts, they were 1% high and 2% for 50 bond lengths, and 1% high and 13% for 53 coordination numbers. No formation energy or thermal conductivity was compared.", "properties": {"density": {"bar": "met", "least_change_taken_as_resolved": "12%"}, "Young's modulus": {"bar": "missed, with an error in a change of 21% (23% among films), against a bar of 11% and 64% for predicting no change", "least_change_taken_as_resolved": "26%"}, "refractive index": {"bar": "missed, with an error in a change of 4.1% among films, against a bar of 3.5% and 19% for predicting no change", "least_change_taken_as_resolved": "7%"}, "dielectric constant κ": {"bar": "missed, with an error in a change of 37% (45% among films), against a bar of 15% and 90% for predicting no change", "least_change_taken_as_resolved": "57%"}, "Tauc gap": {"bar": "missed, with an error in a change of 23%, against a bar of 9% and 39% for predicting no change", "least_change_taken_as_resolved": "26%"}, "mean bond length": {"bar": "missed, with an error in a change of 2.7% among films, against a bar of 2% and 22% for predicting no change", "least_change_taken_as_resolved": "4%"}, "mean coordination number": {"bar": "missed, with an error in a change of 13% (15% among films), against a bar of 10% and 69% for predicting no change", "least_change_taken_as_resolved": "17%"}}}, "atoms_in_the_cell": {"B": 26, "Ge": 3, "O": 63, "Si": 9}, "density_g_per_cm3": 2.13, "youngs_modulus_gpa": 24.544, "mean_coordination": 3.316, "mean_bond_length_angstrom": 1.476, "formation_energy_ev_per_atom": -2.559, "static_dielectric_constant": 3.668, "refractive_index": 1.476, "tauc_gap_ev": 6.339, "bulk_modulus_gpa": 16.052, "shear_modulus_gpa": 9.856, "electronic_dielectric_constant": 2.156, "hse06_gap_between_levels_at_gamma_ev": 6.858, "failures": [], "structure_from_the_learned_potential": {"cubic_cell_side_angstrom": 11.149, "positions_angstrom": {"B": [[7.503, 8.649, 9.989], [9.399, 10.415, 4.428], [2.318, 11.085, 5.588], [3.317, 3.965, 5.901], [7.271, 2.786, 10.465], [6.165, 6.237, 2.147], [7.228, 2.246, 6.809], [7.72, 8.033, 1.277], [9.137, 8.441, 8.212], [2.392, 7.731, 4.262], [10.203, 4.925, 1.652], [1.194, 0.812, 1.223], [5.632, 4.086, 6.504], [7.763, 1.244, 1.168], [0.293, 8.932, 4.626], [5.707, 8.513, 8.477], [2.496, 10.969, 2.957], [8.145, 10.27, 2.298], [4.945, 2.214, 0.095], [7.803, 10.929, 6.095], [9.458, 4.103, 3.93], [6.229, 1.554, 3.025], [10.448, 6.881, 9.485], [4.634, 0.324, 1.842], [0.431, 0.832, 6.985], [4.295, 2.503, 3.992]], "Ge": [[2.81, 3.118, 1.644], [3.396, 6.244, 2.016], [1.442, 0.529, 9.61]], "O": [[10.29, 8.037, 8.81], [5.02, 6.289, 1.406], [2.935, 10.826, 9.342], [6.28, 7.767, 7.48], [4.701, 9.353, 8.199], [8.364, 2.984, 6.954], [5.924, 2.64, 10.386], [1.467, 4.515, 8.46], [8.538, 10.856, 3.461], [8.056, 1.915, 0.025], [0.47, 6.741, 10.156], [2.382, 6.85, 0.742], [6.503, 4.918, 5.884], [3.132, 10.695, 6.613], [2.724, 10.807, 4.301], [4.93, 0.952, 0.633], [6.175, 8.433, 9.778], [3.581, 2.931, 5.043], [7.263, 1.971, 2.246], [0.447, 8.939, 5.984], [8.584, 5.095, 4.283], [1.779, 2.233, 9.564], [10.423, 9.606, 4.037], [3.593, 2.105, 2.87], [9.467, 5.909, 9.476], [2.74, 4.66, 2.45], [9.333, 4.602, 0.659], [0.571, 0.097, 8.148], [3.497, 10.74, 2.016], [8.861, 8.096, 6.93], [2.183, 8.653, 7.995], [1.189, 8.256, 3.812], [3.338, 7.253, 3.413], [9.72, 3.014, 4.719], [7.88, 3.816, 9.798], [7.209, 0.896, 6.582], [10.186, 4.211, 2.8], [10.556, 3.496, 9.767], [7.044, 9.791, 5.986], [1.524, 4.48, 11.032], [1.41, 2.178, 1.185], [2.031, 4.424, 5.936], [0.822, 6.562, 7.033], [3.994, 3.161, 0.362], [8.229, 9.175, 8.938], [1.145, 0.603, 5.833], [0.839, 0.145, 0.071], [7.267, 7.276, 5.054], [6.006, 2.857, 6.952], [4.317, 4.5, 6.647], [5.61, 0.339, 2.816], [7.296, 6.783, 1.614], [10.61, 4.421, 6.715], [6.163, 5.6, 3.356], [7.885, 8.934, 2.286], [1.275, 0.163, 2.434], [8.115, 8.35, 0.011], [0.012, 5.89, 1.491], [10.705, 1.858, 6.984], [2.69, 7.689, 5.591], [7.989, 11.055, 1.193], [5.671, 2.403, 3.963], [9.136, 10.864, 5.701]], "Si": [[9.312, 4.454, 10.194], [0.954, 4.966, 7.012], [1.025, 3.636, 9.719], [1.531, 7.956, 6.709], [9.851, 3.043, 6.333], [3.219, 9.909, 8.032], [7.339, 8.235, 6.346], [7.144, 5.714, 4.654], [1.09, 6.016, 0.288]]}}, "structure_relaxed_by_dft": {"cubic_cell_side_angstrom": 11.112, "positions_angstrom": {"B": [[7.538, 8.609, 9.951], [9.378, 10.399, 4.423], [2.318, 11.051, 5.592], [3.264, 3.95, 5.873], [7.233, 2.794, 10.384], [6.163, 6.201, 2.111], [7.173, 2.225, 6.823], [7.739, 7.993, 1.259], [9.145, 8.428, 8.138], [2.42, 7.711, 4.272], [10.138, 4.906, 1.632], [1.162, 0.81, 1.247], [5.563, 4.056, 6.514], [7.756, 1.263, 1.149], [0.315, 8.914, 4.624], [5.713, 8.483, 8.472], [2.486, 10.928, 2.964], [8.129, 10.244, 2.279], [4.908, 2.207, 0.048], [7.766, 10.893, 6.083], [9.409, 4.054, 3.919], [6.221, 1.532, 3.013], [10.426, 6.874, 9.421], [4.612, 0.315, 1.81], [0.423, 0.825, 6.989], [4.285, 2.489, 3.966]], "Ge": [[2.786, 3.12, 1.618], [3.401, 6.237, 2.015], [1.422, 0.515, 9.606]], "O": [[10.304, 8.031, 8.732], [5.013, 6.294, 1.372], [2.935, 10.81, 9.345], [6.274, 7.735, 7.463], [4.71, 9.33, 8.206], [8.314, 2.957, 6.94], [5.888, 2.629, 10.295], [1.474, 4.496, 8.422], [8.518, 10.827, 3.449], [8.02, 1.945, 0.006], [0.454, 6.714, 10.139], [2.367, 6.857, 0.763], [6.417, 4.864, 5.841], [3.126, 10.666, 6.624], [2.736, 10.769, 4.306], [4.897, 0.953, 0.604], [6.202, 8.397, 9.767], [3.554, 2.938, 4.997], [7.248, 1.974, 2.236], [0.473, 8.929, 5.985], [8.544, 5.045, 4.299], [1.764, 2.217, 9.539], [10.401, 9.586, 4.039], [3.617, 2.107, 2.819], [9.434, 5.915, 9.375], [2.745, 4.654, 2.453], [9.271, 4.652, 0.615], [0.548, 0.072, 8.147], [3.468, 10.705, 2.0], [8.846, 8.071, 6.862], [2.193, 8.624, 8.016], [1.219, 8.24, 3.813], [3.37, 7.218, 3.433], [9.693, 2.975, 4.717], [7.842, 3.824, 9.712], [7.149, 0.876, 6.592], [10.081, 4.153, 2.755], [10.522, 3.505, 9.735], [7.026, 9.746, 5.935], [1.536, 4.472, 11.008], [1.374, 2.179, 1.192], [1.972, 4.397, 5.886], [0.822, 6.548, 7.015], [3.96, 3.159, 0.323], [8.23, 9.143, 8.876], [1.139, 0.603, 5.833], [0.809, 0.129, 0.097], [7.213, 7.217, 5.027], [5.953, 2.84, 6.991], [4.242, 4.46, 6.663], [5.605, 0.321, 2.773], [7.3, 6.746, 1.587], [10.539, 4.42, 6.716], [6.145, 5.539, 3.307], [7.851, 8.91, 2.264], [1.26, 0.172, 2.465], [8.173, 8.306, 11.11], [0.014, 5.853, 1.517], [10.672, 1.862, 7.006], [2.711, 7.677, 5.607], [7.999, 11.035, 1.171], [5.661, 2.354, 3.976], [9.103, 10.862, 5.691]], "Si": [[9.267, 4.471, 10.118], [0.928, 4.953, 6.986], [1.029, 3.63, 9.69], [1.545, 7.94, 6.721], [9.805, 3.027, 6.333], [3.23, 9.883, 8.043], [7.307, 8.191, 6.302], [7.093, 5.655, 4.63], [1.084, 6.007, 0.309]]}}, "run_times": ["melt and quench on the learned potential PET-MAD-S 1.6 (with VASP's single points, to correct its pressure), 6 runs (98 to 101 atoms): 6,096 to 7,415 s each on 4 vCPUs (AMD EPYC).", "r²SCAN+rVV10 relaxation in VASP, 6 runs (98 to 101 atoms): 652 to 3,924 s each on 16 vCPUs (AMD EPYC, Intel Xeon).", "r²SCAN response to a field in VASP, 4 runs (98 to 101 atoms): 742 to 968 s each on 16 vCPUs (Intel Xeon).", "r²SCAN response to a field in VASP (again, by damped steps, as the Born charges had missed their sum rule), 3 runs (98 to 101 atoms): 1,365 to 2,674 s each on 16 vCPUs (AMD EPYC, Intel Xeon).", "r²SCAN+rVV10 force constants in VASP, 4 runs (98 to 101 atoms): 1,196 to 1,586 s each on 16 vCPUs (AMD EPYC).", "r²SCAN+rVV10 elastic constants in VASP, 6 runs (98 to 101 atoms): 1,337 to 2,580 s each on 16 vCPUs (AMD EPYC, Intel Xeon).", "HSE06 levels in VASP, 4 runs (98 to 101 atoms): 111 to 211 s each on 16 vCPUs (AMD EPYC, Intel Xeon).", "r²SCAN optical spectrum in VASP, 4 runs (98 to 101 atoms): 444 to 508 s each on 16 vCPUs (AMD EPYC, Intel Xeon)."]}